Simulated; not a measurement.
{"formula": "Zr2Pd2GaSb", "space_group": "I-42d", "property": "phonon spectrum", "method": {"name": "harmonic phonons by finite displacements in r²SCAN", "program": "The DFT code for the forces and phonopy 4.13 for the interpolation, with our own scripts for the force constants and sums", "known_error": "In our tests of r²SCAN on insulators without moments, the highest optical frequency at Γ, without any longitudinal shift, was typically 1.3% from the measured one (91 crystals) and the entropy at 298 K 1.2% (62), with nine in ten within about 6 and 4%, but one soft polar mode was 30% too low."}, "notes": ["The force constants are from frozen waves at 4 distinct wavevectors, on a superlattice that is at least 12 Å across.", "The LO–TO splitting is from Born charges and ε∞ found by perturbation theory with r²SCAN.", "The optical frequencies at Γ are without the shift of the longitudinal modes.", "The sums over the modes are given whether or not the crystal survives to each temperature, and leave out anharmonicity and thermal expansion.", "An instability between the calculated wavevectors could be missed, as could a weak one to a uniform strain.", "The Debye temperature is that of a Debye spectrum with the same mean frequency, and can lie far from the usual one, which rests on the sound waves.", "The dispersion's lines are in the reciprocal axes of the conventional cell, and run from Γ up to the wave that doubles the primitive cell. A point with * is interpolated, which is least sure for the lowest branches, and can make a real mode imaginary. At ζ = 0 the longitudinal modes have their shift for that direction.", "Wavevectors q are in the reciprocal axes of the conventional cell.", "The values leave out spin–orbit coupling.", "The remaining notes are on the crystal's structure and ground state.", "In an intermetallic compound, boride, carbide or silicide of a transition metal, the gap in r²SCAN can be too wide as well as too narrow."], "structure": {"cell": {"a": 6.266, "c": 12.507}, "sites": [["Zr", "8c", 0, 0, 0.2441], ["Pd", "8d", 0.246, 0.25, 0.125], ["Ga", "4a", 0, 0, 0], ["Sb", "4b", 0, 0, 0.5]], "relaxed_in": "r²SCAN", "starting_structure": "a calculated one from the Open Quantum Materials Database"}, "values": {"has_imaginary_modes": false, "highest_frequency_cm-1": 230, "optical_frequencies_at_gamma_cm-1": [109, 109, 111, 114, 114, 124, 126, 126, 131, 131, 138, 138, 138, 138, 139, 166, 171, 171, 176, 181, 186, 192, 195, 195, 195, 203, 203, 207, 212, 219, 219, 226, 226], "highest_longitudinal_frequency_at_gamma_cm-1": 230, "frequencies_at_zone_boundary_cm-1": {"q = (1/2, 0, 1/2)": [69, 73, 81, 81, 101, 104, 115, 115, 122, 129, 130, 132, 139, 141, 143, 144, 149, 155, 160, 164, 166, 168, 177, 184, 186, 195, 196, 202, 206, 207, 210, 211, 212, 219, 225, 227], "q = (0, 0, 1)": [71, 71, 71, 71, 116, 116, 118, 118, 118, 118, 121, 121, 133, 133, 134, 134, 157, 157, 162, 162, 162, 162, 169, 169, 197, 197, 200, 200, 212, 212, 217, 217, 219, 219, 224, 224], "q = (1/2, 1/2, 0)": [83, 83, 88, 88, 89, 89, 99, 99, 135, 135, 142, 142, 145, 145, 154, 154, 158, 158, 160, 160, 175, 175, 176, 176, 190, 190, 195, 195, 204, 204, 209, 209, 214, 214, 223, 223]}, "dispersion_cm-1": {"(ζ, 0, 0)": {"ζ = 0": [0, 0, 0, 109, 109, 111, 114, 114, 124, 126, 126, 131, 131, 138, 138, 138, 139, 139, 166, 171, 172, 176, 181, 186, 192, 195, 195, 199, 203, 207, 208, 212, 219, 225, 226, 230], "ζ = 1/2*": [70, 72, 84, 84, 96, 99, 114, 117, 121, 123, 131, 137, 138, 140, 142, 145, 153, 156, 160, 161, 167, 174, 176, 183, 186, 193, 198, 201, 205, 207, 209, 212, 215, 219, 225, 226], "ζ = 1": [71, 71, 71, 71, 116, 116, 118, 118, 118, 118, 121, 121, 133, 133, 134, 134, 157, 157, 162, 162, 162, 162, 169, 169, 197, 197, 200, 200, 212, 212, 217, 217, 219, 219, 224, 224]}, "(ζ, ζ, 0)": {"ζ = 0": [0, 0, 0, 109, 109, 111, 114, 114, 124, 126, 126, 131, 131, 138, 138, 138, 139, 139, 166, 171, 172, 176, 181, 186, 192, 195, 195, 199, 203, 207, 208, 212, 219, 225, 226, 230], "ζ = 1/4*": [42, 53, 92, 97, 100, 104, 106, 113, 120, 125, 131, 132, 136, 139, 145, 146, 150, 152, 162, 168, 172, 175, 181, 184, 191, 192, 198, 199, 201, 202, 212, 213, 217, 220, 222, 227], "ζ = 1/2": [83, 83, 88, 88, 89, 89, 99, 99, 135, 135, 142, 142, 145, 145, 154, 154, 158, 158, 160, 160, 175, 175, 176, 176, 190, 190, 195, 195, 204, 204, 209, 209, 214, 214, 223, 223]}, "(0, 0, ζ)": {"ζ = 0": [0, 0, 0, 109, 109, 111, 114, 114, 124, 126, 126, 131, 131, 138, 138, 138, 139, 139, 166, 171, 171, 177, 185, 186, 192, 195, 195, 195, 203, 203, 212, 219, 219, 222, 226, 226], "ζ = 1/2*": [38, 38, 63, 97, 97, 114, 115, 115, 121, 123, 123, 132, 132, 138, 138, 142, 150, 150, 153, 169, 169, 171, 172, 173, 196, 196, 202, 202, 206, 209, 212, 219, 219, 220, 225, 225], "ζ = 1": [71, 71, 71, 71, 116, 116, 118, 118, 118, 118, 121, 121, 133, 133, 134, 134, 157, 157, 162, 162, 162, 162, 169, 169, 197, 197, 200, 200, 212, 212, 217, 217, 219, 219, 224, 224]}}, "density_of_states": {"bin_width_cm-1": 20, "percent_of_modes": [0, 1, 2, 4, 9, 9, 12, 16, 13, 10, 18, 6]}, "mean_frequency_cm-1": 156, "mean_frequency_by_element_cm-1": {"Zr": 171, "Pd": 149, "Ga": 154, "Sb": 144}, "debye_temperature_of_the_mean_frequency_K": 300, "widest_gap_cm-1": 0, "zero_point_energy_meV_per_atom": 29.1, "vibrational_free_energy_meV_per_atom": {"50 K": 29, "100 K": 25, "200 K": 6, "298 K": -24, "600 K": -160, "1000 K": -399}, "vibrational_entropy_J_per_K_mol_atoms": {"50 K": 2.8, "100 K": 11.0, "200 K": 24.8, "298 K": 34.0, "600 K": 50.9, "1000 K": 63.6}, "isochoric_heat_capacity_J_per_K_mol_atoms": {"50 K": 6.9, "100 K": 16.5, "200 K": 22.3, "298 K": 23.7, "600 K": 24.6, "1000 K": 24.8}, "isochoric_specific_heat_at_298_K_J_per_g_K": 0.242, "mean_on_site_force_constant_N_per_m": {"Zr": 169, "Pd": 155, "Ga": 103, "Sb": 162}, "rms_displacement_along_one_axis_at_298_K_Å": {"Zr": 0.068, "Pd": 0.072, "Ga": 0.078, "Sb": 0.069}, "rms_displacement_along_one_axis_at_0_K_Å": {"Zr": 0.035, "Pd": 0.035, "Ga": 0.041, "Sb": 0.033}, "rms_displacement_by_axis_at_298_K_Å": {"Zr": {"c": 0.068, "perpendicular to c": 0.069}, "Pd": {"c": 0.072, "perpendicular to c": 0.072}, "Ga": {"c": 0.076, "perpendicular to c": 0.08}, "Sb": {"c": 0.071, "perpendicular to c": 0.068}}}, "ground_state": {"method": "r²SCAN", "program": "dft", "energy_above_hull_meV_per_atom": 0, "magnetic_order": "none"}, "notes_on_the_results": {"notes": ["The zone's boundary is listed only where a wave doubles the cell. The softest mode there has 39% of its kinetic energy on Pd, 31% on Sb and 27% on Zr. Pd moves furthest.", "The spectrum has no gap wider than 6 cm⁻¹."]}, "run_times": {"this_property": ["r²SCAN single point (12 atoms, 256 k-points): 40 s on 4 vCPUs (AMD EPYC).", "r²SCAN single point, 45 runs: from 22 s (12 atoms, 256 k-points) to 1.8 min (24 atoms, 128 k-points) on 16 vCPUs, summing to 42 min.", "r²SCAN DFPT permittivity and Born charges with their ground state (12 atoms, 147 k-points, further k-points of its own for the field's response): 30 s on 16 vCPUs (AMD EPYC).", "phonopy, phonon spectrum and thermal properties from given force constants (12 atoms): 2 s on 4 vCPUs (AMD EPYC).", "phonopy, phonon density of states from given force constants (12 atoms): 2 s on 4 vCPUs (AMD EPYC).", "phonopy, phonon dispersion from given force constants (12 atoms): 2 s on 4 vCPUs (AMD EPYC).", "Together these used 11 vCPU-hours."]}}